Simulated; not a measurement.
{"formula": "RbSrInO3", "space_group": "Cmcm", "property": "electric field gradients and quadrupole couplings", "method": {"name": "r²SCAN", "program": "dft", "known_error": "In our tests on 74 crystals, 83 quadrupole couplings of various elements lay typically 10% from the measured ones, and within 25% four times in five, though small ones can be far off."}, "notes": ["The gradients are for atoms at rest. Vzz is the tensor's principal value of largest size. A coupling is the size of eQVzz/h, for the isotope's tabulated quadrupole moment Q (Stone, IAEA, INDC(NDS)-0833, 2021). A site's number counts its element's sites in the structure's order.", "Spin–orbit coupling is left out, which can move the gradients at and beside In. In our tests it moved some heavy elements' by next to nothing, and Bi's in Bi₂Se₃ by over half.", "The remaining notes are on the crystal's structure and ground state.", "The gap in r²SCAN is typically 20 to 30% too narrow, by our tests."], "caution": "Some of these results are doubtful; see the notes after them.", "values": {"sites": {"Rb": {"Vzz_1e21_V_per_m2": 8.66, "asymmetry": 0.19, "isotope": "87Rb", "quadrupole_coupling_size_MHz": 28.0, "highest_NQR_line_MHz": 14.1}, "Sr": {"Vzz_1e21_V_per_m2": 2.75, "asymmetry": 0.33, "isotope": "87Sr", "quadrupole_coupling_size_MHz": 20.3, "highest_NQR_line_MHz": 3.35}, "In": {"Vzz_1e21_V_per_m2": -4.33, "asymmetry": 0.92, "Vzz_axis": "along b (towards a neighbouring O)", "isotope": "115In", "quadrupole_coupling_size_MHz": 80.8, "highest_NQR_line_MHz": 12.5}, "O1": {"Vzz_1e21_V_per_m2": 5.28, "asymmetry": 0.1, "isotope": "17O", "quadrupole_coupling_size_MHz": 3.27, "highest_NQR_line_MHz": 0.979}, "O2": {"Vzz_1e21_V_per_m2": 3.96, "asymmetry": 0.77, "isotope": "17O", "quadrupole_coupling_size_MHz": 2.45, "highest_NQR_line_MHz": 0.673}}}, "structure": {"cell": {"a": 6.127, "b": 12.165, "c": 6.038}, "sites": [["Rb", "4c", 0, 0.2448, 0.25], ["Sr", "4c", 0, 0.5814, 0.25], ["In", "4c", 0, 0.9417, 0.25], ["O", "4c", 0, 0.7736, 0.25], ["O", "8e", 0.2289, 0, 0]], "relaxed_in": "r²SCAN", "starting_structure": "a calculated one, made by putting other elements into a structure from the Materials Project or the Crystallography Open Database and relaxing it with the learned potential PET-OMat"}, "ground_state": {"method": "r²SCAN", "program": "dft", "energy_above_hull_meV_per_atom": 35, "magnetic_order": "none"}, "notes_on_the_results": {"notes": ["By Löwdin's projections, In's p orbital along the axis of Vzz holds 0.44 electrons, and the two across it 0.42 each on average. These counts move charge from anions to cations, so they compare only between sites with like neighbours, and to about 0.03 electron. In our tests an imbalance of under 0.2 electron followed the gradient poorly.", "Where the asymmetry is near 1, Vzz's sign and axis say little."]}, "run_times": {"this_property": ["r²SCAN single point with electric field gradients (12 atoms, 162 k-points): 25 s on 4 vCPUs (Intel Xeon).", "r²SCAN single point (12 atoms, 162 k-points): 29 s on 4 vCPUs (Intel Xeon).", "Together these used 3.6 vCPU-minutes."]}}